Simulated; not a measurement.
{"formula": "Ce2S3", "space_group": "Pnma", "property": "lattice thermal conductivity", "of": {"temperature_K": 300}, "method": {"name": "the phonons' Boltzmann equation with three-phonon, four-phonon and isotope scattering but none by electrons or spins, and wave-like tunnelling between branches, on forces from r²SCAN", "program": "The DFT code, phono3py 4.13 and FourPhonon 1.3, with our own scripts for the force constants", "known_error": "In our test on six metals, against the lattice's part in published calculations that have the electrons' scattering, three came within 15% and three were about 2 to 4 times too high, and four carbides and nitrides that we checked for their high values were 4 to 9 times too high."}, "notes": ["The conductivity is a mean over directions, for the perfect lattice as it is at 0 K, whether or not that survives to this temperature.", "The force constants were fitted to the forces in 70 randomly displaced supercells, without the long-range forces of Born charges, which need a gap.", "The forces are those of the ferromagnetic state that was calculated, at 0 K. Heat that the spins carry is left out, and so is their scattering of phonons. That scattering would lower the lattice's part, above all where the spins are disordered.", "In r²SCAN the crystal has no gap, or one of under 0.1 eV. Heat that electrons carry, which is most of a good metal's, is left out, and so is their scattering of phonons. In our test, InAs, InSb and black phosphorus, whose calculated gaps are under 0.1 eV, came within 13% of their measured conductivities. Cu, TiC and θ-TaN came within 15% of the lattice's part in published calculations that have that scattering, but W was 4 times as high. Al was about 2 to 3.5 times as high as published even without it. TiN, HfN, TaC and NbC, which were checked for their high values, were 4 to 9 times as high as published lattice parts.", "The strongest bonds set the cubic forces' share, which says little of a loosely held atom.", "The carriers' medians are weighted by the heat that each mode carries, and that of the free path needn't be the product of the other two. These medians follow whichever modes still carry the heat, so more scattering can raise them.", "Branches are counted from the lowest at each wavevector.", "The phonons' mesh has 315 wavevectors, and a listed mode's share of the heat is that of all its equivalent wavevectors together. The modes nearest Γ also stand for the longer waves that the mesh misses, so their shares, and those of the lowest frequencies, depend on the mesh.", "Tunnelling between branches is in the conductivity, and is left out of the shares of the heat and of the medians.", "An element's sites are numbered in the order in which the structure lists them.", "The heat capacity and the diffusivity too are the vibrations' alone.", "The supercells' electrons are smeared by 0.2 eV, which weakens any anomaly that comes from the Fermi surface.", "Wavevectors q are in the reciprocal axes of the conventional cell.", "The remaining notes are on the crystal's structure and ground state.", "r²SCAN leaves the 4f electron of trivalent Ce at the Fermi level, which can make an insulator a metal. A partly filled 4f shell has several states in r²SCAN, and a calculation can end in one that is up to 0.1 eV per atom above the lowest.", "r²SCAN can give a metal moments that are too large, or that the real one lacks, and can choose the wrong order."], "caution": "Some of these results are doubtful; see the notes after them.", "values": {"conductivity_W_per_m_K": 2.4, "conductivity_by_axis_W_per_m_K": {"a": 2.0, "b": 3.4, "c": 1.8}, "isotopically_pure_conductivity_W_per_m_K": 2.4, "conductivity_in_100_nm_grains_W_per_m_K": 1.8, "conductivity_by_axis_within_one_100_nm_grain_W_per_m_K": {"a": 1.5, "b": 2.7, "c": 1.3}, "frequency_below_which_heat_is_carried_in_100_nm_grains_cm-1": {"50%": 63, "90%": 134}, "percent_of_heat_by_the_lowest_three_branches_in_100_nm_grains": 39, "lattice_thermal_diffusivity_mm2_per_s": 1.5, "isochoric_heat_capacity_MJ_per_m3_K": 1.6, "heat_carriers": {"median_free_path_nm": 19, "median_speed_km_per_s": 2.4, "median_lifetime_ps": 7.7, "percent_of_heat_capacity_that_carries_half_the_heat": 1.3}, "frequency_below_which_heat_is_carried_cm-1": {"50%": 51, "90%": 124}, "percent_of_heat_by_frequency_cm-1": {"0 to 20": 10, "20 to 40": 26, "40 to 60": 21, "60 to 80": 13, "80 to 100": 11, "100 to 120": 7, "120 to 140": 5, "140 to 160": 1, "160 to 180": 1, "over 180": 5}, "percent_of_heat_by_branch": {"1": 18, "2": 18, "3": 12, "4": 6, "5": 9, "6": 2, "7 to 60": 36}, "modes_that_carry_the_most_heat": [{"branch": 3, "at": "q = (0, 1/15, 0)", "equivalent_wavevectors": 2, "frequency_cm-1": 26, "speed_km_per_s": 4.7, "lifetime_ps": 41, "percent_of_heat": 3.4}, {"branch": 5, "at": "q = (1/7, 1/15, 1/3)", "equivalent_wavevectors": 8, "frequency_cm-1": 51, "speed_km_per_s": 4.0, "lifetime_ps": 12, "percent_of_heat": 2.9}, {"branch": 5, "at": "q = (1/7, 0, 1/3)", "equivalent_wavevectors": 4, "frequency_cm-1": 44, "speed_km_per_s": 4.0, "lifetime_ps": 19, "percent_of_heat": 2.6}, {"branch": 3, "at": "q = (1/7, 1/15, 0)", "equivalent_wavevectors": 4, "frequency_cm-1": 39, "speed_km_per_s": 4.5, "lifetime_ps": 16, "percent_of_heat": 2.5}, {"branch": 3, "at": "q = (1/7, 0, 0)", "equivalent_wavevectors": 2, "frequency_cm-1": 26, "speed_km_per_s": 3.9, "lifetime_ps": 26, "percent_of_heat": 1.8}, {"branch": 2, "at": "q = (1/7, 1/15, 1/3)", "equivalent_wavevectors": 8, "frequency_cm-1": 29, "speed_km_per_s": 2.6, "lifetime_ps": 17, "percent_of_heat": 1.7}, {"branch": 1, "at": "q = (0, 1/15, 0)", "equivalent_wavevectors": 2, "frequency_cm-1": 14, "speed_km_per_s": 2.6, "lifetime_ps": 66, "percent_of_heat": 1.7}, {"branch": 5, "at": "q = (0, 1/15, 1/3)", "equivalent_wavevectors": 4, "frequency_cm-1": 44, "speed_km_per_s": 3.4, "lifetime_ps": 17, "percent_of_heat": 1.7}], "heat_capacity_weighted_anharmonic_linewidth_percent_of_frequency": 2.0, "cubic_forces_at_classical_thermal_displacements_percent_of_harmonic": 16, "four_phonon_percent_of_heat_carrying_phonons_scattering": 6, "tunnelling_percent_of_conductivity": 9}, "measured": ["Measured on Ce2S3 (γ, Th3P4-defect structure, I-43d): thermal conductivity 3.52 W/(m K).", "Measured on Ce2S3 (phase not stated): thermal conductivity 0.006 W/(cm K) (300 K, resolidified from melt).", "Measured on Ce2S3 (cubic, I-43d): thermal conductivity 3.88 W/(m K)."], "structure": {"cell": {"a": 7.572, "b": 4.098, "c": 15.665}, "sites": [["Ce", "4c", 0.1375, 0.25, 0.2074], ["Ce", "4c", 0.2631, 0.25, 0.9577], ["S", "4c", 0.0123, 0.25, 0.392], ["S", "4c", 0.1507, 0.25, 0.7803], ["S", "4c", 0.3732, 0.25, 0.5682]], "relaxed_in": "r²SCAN", "starting_structure": "a measured one from the Crystallography Open Database"}, "ground_state": {"method": "r²SCAN", "program": "dft", "energy_above_hull_meV_per_atom": 0, "magnetic_order": "ferromagnetic", "kind_of_order_is_decided_in_this_method": false}, "notes_on_the_results": {"notes": ["The conductivity would be 6% higher without four-phonon scattering, and 1% lower in the relaxation-time approximation.", "Our own correction for the longest sound waves, which phono3py's mesh samples poorly, gives 11% of the conductivity.", "The grains' walls are taken to scatter every phonon. The conductivity in grains includes 0.21 W/(m K) of tunnelling, which was calculated again with the walls' scattering added to the modes' widths. The values by axis within one grain include tunnelling.", "Tunnelling isn't calculated again for the mean values without four-phonon scattering and with one isotope of each element, but is held at 0.21 W/(m K).", "By the fitted force constants, the lowest optical mode at Γ is 43 cm⁻¹, moving the atoms mostly along a, with 89% of its kinetic energy on Ce (82% on Ce1) and 11% on S; and the lowest mode of the waves that double the cell, at q = (0, 0, 1/2), is 27 cm⁻¹, moving the atoms mostly along a, with 78% of its kinetic energy on Ce (45% on Ce1 and 33% on Ce2) and 22% on S. Under 40 cm⁻¹ the fit can be off by tens of cm⁻¹, and can hide a weak instability. A mode can be low because its atoms are heavy, so these shares needn't show which atom is held most loosely.", "The fitted force constants give no imaginary phonon.", "Its stability wasn't tested further by a spectrum from frozen waves.", "The remaining notes are on the crystal's structure and ground state.", "Learned potentials relaxed some other structures of this formula and put them higher, and DFT didn't calculate them, so one may still be lower.", "The magnetic order is undecided, since the lowest states are too close to rank with confidence.", "The ground state's bands, in r²SCAN, touch or overlap only slightly, and that functional can close a real gap."]}, "run_times": {"this_property": ["Drawing of randomly displaced supercells: 2 s on 4 vCPUs (AMD EPYC).", "r²SCAN single point, 71 runs (spin-polarised): from 7.1 min (60 atoms, 18 k-points) to 39 min (100 atoms, 16 k-points) on 16 vCPUs, summing to 19 h.", "r²SCAN single point, 3 runs (100 atoms, 16 k-points, spin-polarised): 11 to 15 min each on 32 vCPUs (AMD EPYC), summing to 41 min.", "phono3py and FourPhonon, phonon Boltzmann transport with three-phonon scattering and randomly sampled four-phonon processes, after a fit of force constants to given forces (20 atoms, 315 three-phonon q-points): 2.8 min on 16 vCPUs (AMD EPYC).", "Together these used 334 vCPU-hours."]}}